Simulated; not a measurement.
{"formula": "Y12Co5In", "space_group": "Immm", "property": "orbital make-up of the electronic states", "method": {"name": "r²SCAN, with Löwdin's projections of the states", "program": "our DFT code", "known_error": "In our tests on 61 crystals, our DFT code and VASP agreed within 0.05 eV on a centre and 1 point on a share nine times in ten, but another choice of orbitals often changes a share by 10 to 60% of itself, and typically moves a centre by 0.1 eV, or by 0.3 for an early metal's d and 0.7 for a metal's p."}, "notes": ["Our DFT code projects the states on free atoms' orbitals, made orthogonal by Löwdin's method, and our own script averages over energy, so counts and shares are approximate.", "A shell's centre is the mean energy of the middle 80% of its filled states, over all its element's atoms, and its marks are the means around their 10% and 90% points. Its count includes its share of the bonds, so a formally empty shell has one too.", "Energies are from the Fermi level, and states are counted down to −12 eV, or −17 for Y 4d, In 5s and In 5p. A shell may have gaps between its marks, so its centre is a mean and needn't be a level. Weight in a distant band can pull a mark far out, and the centre too.", "Densities of states are of both spins, and are converged to about 5%, except beside narrow peaks and in dips. Those at the Fermi level are averaged over about 0.1 eV, so beside a steep edge they take in its tail.", "The rest of the states lies in shells that aren't named, such as most elements' outer s, or in no orbital, as between the atoms. Most metals' empty p shells aren't projected on, so their neighbours' counts and shares take in part of that weight.", "The d shell of Y is wide enough to take in part of the neighbours' states, so its weight in the filled states and at the Fermi level can be too high.", "These states are calculated without spin–orbit coupling, which would split In 5p.", "The remaining notes are on the crystal's structure and ground state.", "r²SCAN can give a metal moments that are too large, or that the real one lacks, and can choose the wrong order."], "structure": {"cell": {"a": 9.538, "b": 9.46, "c": 9.941}, "sites": [["Y", "8l", 0, 0.3012, 0.316], ["Y", "8m", 0.1956, 0, 0.2144], ["Y", "8n", 0.1831, 0.2878, 0], ["Co", "2a", 0, 0, 0], ["Co", "4e", 0.3826, 0, 0], ["Co", "4j", 0.5, 0, 0.3916], ["In", "2c", 0.5, 0.5, 0]], "relaxed_in": "r²SCAN", "starting_structure": "a calculated one from the Alexandria database"}, "values": {"filled_shells": {"Y 4d": {"electrons_per_atom": 2.1, "centre_eV": -1.42, "lower_mark_eV": -3.1, "upper_mark_eV": -0.3}, "Co 3d": {"electrons_per_atom": 7.9, "centre_eV": -1.9, "lower_mark_eV": -3.1, "upper_mark_eV": -0.8}, "In 5s": {"electrons_per_atom": 1.2, "centre_eV": -5.55, "lower_mark_eV": -6.1, "upper_mark_eV": -3.5}, "In 5p": {"electrons_per_atom": 2.7, "centre_eV": -1.45, "lower_mark_eV": -3.0, "upper_mark_eV": -0.4}}, "states_at_the_fermi_level_per_eV_per_atom": 0.68, "mean_states_per_eV_per_atom_in_ranges_from_the_fermi_level": {"−1.5 to 0 eV": 1.16, "−0.3 to 0 eV": 0.68, "0 to 0.3 eV": 0.69, "0 to 1.5 eV": 1.06}, "shares_at_the_fermi_level_percent": {"Y 4d": 60, "Co 3d": 19, "In 5p": 4, "the rest": 17}, "states_at_the_fermi_level_per_eV_per_atom_of_its_element": {"Y 4d": 0.61, "Co 3d": 0.47, "In 5s": 0.021, "In 5p": 0.44}}, "ground_state": {"method": "r²SCAN", "program": "our DFT code", "energy_above_hull_meV_per_atom": 0, "magnetic_order": "antiferromagnetic"}, "notes_on_the_results": {"notes": ["Within 1.5 eV of the Fermi level the density of states, per eV and atom and averaged over about 0.1 eV, is highest (1.62) at +1.30 eV. Within 1.5 eV of the Fermi level it is lowest (0.54) at +0.45 eV."]}, "run_times": {"this_property": ["Our DFT code, r²SCAN single point with density of states (36 atoms, 4×4×4 k-mesh, 7×7×7 k-mesh for the density of states, spin-polarised): 17 min on 16 vCPUs (AMD EPYC)."]}}